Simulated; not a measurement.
{"formula": "Hf7ZrO16", "space_group": "P1", "property": "refractive index and optical absorption", "method": {"name": "r²SCAN by independent particles, moved to HSE06's gap, without excitons, local fields, phonons or spin–orbit coupling", "program": "dft", "known_error": "In our tests on 54 crystals with direct gaps over 1.2 eV, it missed the refractive index measured below the gap by 3% on average, while Abbe numbers were about a quarter too high, and absorption near the edge was often only half the measured."}, "notes": ["Coordinates of k are in the reciprocal axes of the conventional cell.", "The remaining notes are on the crystal's structure and ground state.", "The gap in r²SCAN is typically 20 to 30% too narrow, by our tests."], "values": {"refractive_index_at_long_wavelengths": 2.1, "electronic_permittivity": 4.41, "refractive_index_at_589_nm": 2.13, "refractive_index_at_589_nm_by_polarisation": {"perpendicular to the ab plane": 2.11, "at 43° from a": 2.12, "at 44° from b": 2.17}, "birefringence_at_long_wavelengths": 0.05, "birefringence_at_589_nm": 0.054, "abbe_number": 48, "onset_of_direct_absorption_at_1_per_μm_eV": 6.21, "onset_above_band_gap_eV": 0.3, "onset_of_direct_absorption_at_10_per_μm_eV": 6.5, "direct_absorption_at_589_nm_per_μm": 0, "efficiency_of_an_ideal_solar_cell_0.5_μm_thick_by_direct_absorption_percent": 0.0}, "structure": {"cell": {"a": 7.137, "b": 7.146, "c": 7.276, "alpha": 119.25, "beta": 119.16, "gamma": 90.33}, "sites": [["Hf", "1a", 0, 0, 0], ["Hf", "1a", 0.0167, 0.0165, 0.4999], ["Hf", "1a", 0.0326, 0.5323, 0.5653], ["Hf", "1a", 0.0493, 0.5493, 0.065], ["Hf", "1a", 0.4997, 0.4991, 0.0001], ["Hf", "1a", 0.5324, 0.0313, 0.5646], ["Hf", "1a", 0.5497, 0.0486, 0.0646], ["Zr", "1a", 0.5174, 0.5161, 0.5013], ["O", "1a", 0.0004, 0.8604, 0.6645], ["O", "1a", 0.1216, 0.3709, 0.7642], ["O", "1a", 0.1782, 0.928, 0.3012], ["O", "1a", 0.1861, 0.5481, 0.398], ["O", "1a", 0.3207, 0.1787, 0.1639], ["O", "1a", 0.3693, 0.7268, 0.8975], ["O", "1a", 0.389, 0.1384, 0.8005], ["O", "1a", 0.4096, 0.6602, 0.2634], ["O", "1a", 0.5011, 0.359, 0.6654], ["O", "1a", 0.6224, 0.8726, 0.7653], ["O", "1a", 0.6784, 0.4272, 0.2992], ["O", "1a", 0.6877, 0.0481, 0.3991], ["O", "1a", 0.8202, 0.6811, 0.1643], ["O", "1a", 0.8688, 0.2279, 0.8988], ["O", "1a", 0.8918, 0.6402, 0.802], ["O", "1a", 0.9104, 0.1598, 0.2646]], "relaxed_in": "r²SCAN", "starting_structure": "an ordered model of a disordered alloy, made by putting other elements into a structure from the Materials Project or the Crystallography Open Database and relaxing it with the learned potential PET-OMat"}, "ground_state": {"method": "r²SCAN", "program": "dft", "energy_above_hull_meV_per_atom": 20, "magnetic_order": "none"}, "notes_on_the_results": {"notes": ["Every transition is moved up by 1.14 eV, which makes the least direct gap 6.04 eV, as in HSE06. The band gap in HSE06 is 5.91 eV, and without phonons nothing is absorbed between the two.", "The transition across r²SCAN's least direct gap, at a point near k = (0.11, −0.06, 0.06), is forbidden or nearly so: its Kane energy 2|p|²/m is under 0.01 eV. The first transition at that point whose mean Kane energy is 1 eV or more lies 0.95 eV higher.", "Some polarisation reaches 1 per μm at 6.18 eV, and at 6.26 eV all of them do, a spread of 0.08 eV. The first polarisation lies at 13° from c and the last at 45° from b, 84° apart.", "Up to 13 eV, the mean ε₂, smoothed, has peaks of 6.8 at 9.2 eV and 6.9 at 10.9 eV.", "The onsets share the error of HSE06's gap. In our tests on crystals other than halides to which it gave 4 to 6 eV, HSE06 missed 14 measured band gaps by 0.4 eV on average, nearly always too narrow, and 28 edges of absorption by as much, either way."]}, "run_times": {"this_property": ["HSE06 single point with band energies (24 atoms, 3×3×3 k-mesh, bands at 9 k-points): 1.9 min on 16 vCPUs (AMD EPYC).", "r²SCAN single point with independent-particle optics, 2 runs (24 atoms, 4×4×4 k-mesh): 37 s (1 k-point for the optics, 82 empty bands) and 13 min (103 empty bands) on 16 vCPUs (AMD EPYC).", "Together these used 4.2 vCPU-hours."]}}